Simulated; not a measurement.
{"formula": "Au6SiBi2", "space_group": "Fm-3m", "property": "Bader charges", "method": {"name": "r²SCAN, with Bader's analysis of the density", "program": "our DFT code", "known_error": "In our tests on over 100 crystals, our DFT code's and VASP's mean charges of an element differed by 0.01 e in the median, and by about 0.3 e at most, in perchlorates, where our DFT code's match a calculation with all the electrons."}, "notes": ["A Bader charge is not an oxidation state: in a salt it's usually smaller, and in an alloy it also counts how the atoms share the space.", "Our own script averages the atoms' charges, and gives any maximum of the density on a bond between two like atoms of a non-metal or metalloid to those atoms.", "Electrons between the atoms, as in an electride, count as an atom's unless the density has a maximum there.", "The values leave out spin–orbit coupling."], "structure": {"cell": {"a": 9.045}, "sites": [["Au", "24e", 0.272, 0, 0], ["Si", "4a", 0, 0, 0], ["Bi", "8c", 0.25, 0.25, 0.25]], "relaxed_in": "r²SCAN", "starting_structure": "a calculated one from the Alexandria database"}, "values": {"mean_charges_e": {"Au": -0.45, "Si": 1.19, "Bi": 0.76}, "mean_basin_volumes_Å3": {"Au": 21.5, "Si": 10.1, "Bi": 22.9}}, "ground_state": {"method": "r²SCAN", "program": "our DFT code", "energy_above_hull_meV_per_atom": 104, "magnetic_order": "none"}, "run_times": {"this_property": ["Our DFT code, r²SCAN single point with Bader charges (9 atoms, 8×8×8 k-mesh): 31 s on 4 vCPUs (Intel Xeon)."]}}